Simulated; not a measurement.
{"formula": "NdCrOSe2", "space_group": "C2/m", "property": "magnetic ground state among collinear orders", "method": {"name": "r²SCAN", "program": "our DFT code", "known_error": "On metals of V to Ni other than oxides and halides in our tests, it told rightly whether a magnet has a net moment or is an antiferromagnet in 82 of 96, made strong magnets' net moments 14% too large on average, and gave moments to 13 of 22 that have no magnetic order. Its competing phases and elements may have used one too. Put on one zero, their energies agreed within 0.13 meV per atom in nine of ten, but about one magnetic run in fifty ended in another state."}, "notes": ["The moments are spins alone, and a site's is that within a sphere whose radius is about 0.4 of its atom's shortest bond.", "A label such as Cr1 counts that element's sites, in the structure's order.", "Nd is calculated as trivalent, with its 4f electrons held in the core, so their moment and levels are left out. Its PAW file is pslibrary's, regenerated with an added f projector that was set by agreement with VASP.", "r²SCAN can give a metal moments that are too large, or that the real one lacks, and can choose the wrong order."], "caution": "Some of these results are doubtful; see the notes after them.", "structure": {"cell": {"a": 11.726, "b": 3.841, "c": 8.253, "beta": 90.38}, "sites": [["Nd", "4i", 0.2291, 0, 0.3052], ["Cr", "2a", 0, 0, 0], ["Cr", "2d", 0, 0.5, 0.5], ["O", "4i", 0.3354, 0, 0.5574], ["Se", "4i", 0.0469, 0, 0.699], ["Se", "4i", 0.3597, 0, 0.9707]], "relaxed_in": "r²SCAN", "starting_structure": "a calculated one from the Open Quantum Materials Database"}, "values": {"magnetic_order_without_4f_moments": "antiferromagnetic", "kind_of_order_is_decided_in_this_method": false, "net_moment_without_4f_moments_μB_per_formula_unit": 0.0, "site_moments_without_4f_moments_μB": {"Cr1": [2.93, -2.93], "Cr2": [2.49, -2.49], "Se1": [0.08, -0.08], "Se2": [0.06, -0.06]}, "list_of_orders": [{"order": "the ground state's order (spins opposed in none of the Cr1–Cr1 pairs at 3.84 Å, none of the Cr1–Cr2 pairs at 4.55 Å and all of the Cr1–Cr1 pairs at 6.17 Å)", "energy_meV_per_magnetic_atom": -3.6}, {"order": "parallel spins", "energy_meV_per_magnetic_atom": 0}, {"order": "spins opposed in none of the Cr1–Cr1 pairs at 3.84 Å, half of the Cr1–Cr2 pairs at 4.55 Å and all of the Cr1–Cr1 pairs at 6.17 Å", "energy_meV_per_magnetic_atom": 6.0}, {"order": "spins opposed in all of the Cr1–Cr1 pairs at 3.84 Å, half of the Cr1–Cr2 pairs at 4.55 Å and half of the Cr1–Cr1 pairs at 6.17 Å", "energy_meV_per_magnetic_atom": 36}]}, "ground_state": {"method": "r²SCAN", "program": "our DFT code", "energy_above_hull_meV_per_atom": 0}, "notes_on_the_results": {"notes": ["By their coarse meshes of k-points, the list's energies can be several meV off.", "The magnetic order is undecided, since the lowest states are too close to rank with confidence. One of them has a net moment of 3.0 μB per formula unit, and the values are for another. Spins are parallel out to 4.55 Å, and opposed in all of the Cr1–Cr1 pairs at 6.17 Å and in all of the Cr2–Cr2 pairs at 6.17 Å. The spins form alternating (100) layers, 5.9 Å apart.", "This is the lowest state found from ten collinear starts. The list's distances and energies, per Cr, are from rougher runs with fewer k-points, on the structure relaxed from parallel spins. With the full k-points, and relaxed only where that promised a gain, this state lies 3.7 meV per Cr below parallel spins. Relaxing this order promised next to no gain, so its structure is the one to which the parallel start relaxed. The list leaves out further states, from +10.6 up.", "The ground state's bands, in r²SCAN, touch or overlap only slightly, and that functional can close a real gap."]}}